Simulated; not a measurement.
{"formula": "Y2MgSe4", "space_group": "Pnma", "property": "effective masses", "method": {"name": "r²SCAN+rVV10 without spin–orbit coupling or phonons, as the bare bands' conductivity masses, averaged over each edge's carriers at 300 K", "program": "The DFT code and BoltzTraP2 26.3.1", "known_error": "In our tests against HSE06 with spin–orbit coupling, r²SCAN's mean masses were 8% off for the electrons of 12 semiconductors and 13% off for the holes of nine, which were mostly too light."}, "notes": ["A carrier's mass is the harmonic mean over directions.", "The distance to the next band is the least at one k-point, among the states within 0.1 eV of the edge.", "The remaining notes are on the crystal's structure and ground state.", "The gap in r²SCAN+rVV10 is typically 20 to 30% too narrow, by our tests."], "caution": "The crystal's structure or ground state is in some doubt; see the notes after the results.", "structure": {"cell": {"a": 14.013, "b": 8.168, "c": 6.794}, "sites": [["Y", "4a", 0, 0, 0], ["Y", "4c", 0.2339, 0.25, 0.4944], ["Mg", "4c", 0.4054, 0.25, 0.9145], ["Se", "4c", 0.0726, 0.25, 0.7466], ["Se", "4c", 0.4103, 0.25, 0.2828], ["Se", "8d", 0.1708, 0.5056, 0.2345]], "relaxed_in": "r²SCAN+rVV10", "starting_structure": "a calculated one from the Alexandria database"}, "values": {"electron_mass_mₑ": 0.66, "electron_masses_by_direction_mₑ": {"along b": 0.31, "along a": 1.1, "along c": 2.5}, "electron_density_of_states_mass_mₑ": 1.0, "effective_density_of_conduction_states_at_300_K_per_cm3": 2.5e+19, "conduction_bottom_at": "Γ", "distance_to_the_next_conduction_band_eV": 0.0, "hole_mass_mₑ": 0.61, "hole_masses_by_direction_mₑ": {"along a": 0.36, "along b": 0.79, "along c": 1.2}, "hole_density_of_states_mass_mₑ": 0.67, "effective_density_of_valence_states_at_300_K_per_cm3": 1.4e+19, "valence_top_at": "Γ", "distance_to_the_next_valence_band_eV": 0.01}, "ground_state": {"method": "r²SCAN+rVV10", "program": "dft", "energy_above_hull_meV_per_atom": 26, "magnetic_order": "none"}, "notes_on_the_results": {"notes": ["The remaining notes are on the crystal's structure and ground state.", "Another structure of this formula, one from the Materials Project in space group Fd-3m, lies 19 meV per atom below the crystal."]}, "run_times": {"this_property": ["r²SCAN+rVV10 single point with band energies, 6 runs (28 atoms, 18 k-points): from 22 s (bands at 24 k-points) to 4.6 min (bands at 246 k-points) on 16 vCPUs (Intel Xeon), summing to 16 min.", "BoltzTraP2, band interpolation and Boltzmann transport (28 atoms, 10 bands, 589 irreducible k-points): 15 s on 4 vCPUs (AMD EPYC).", "Together these used 4.2 vCPU-hours."]}}